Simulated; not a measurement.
{"formula": "YCuSe2", "space_group": "P2/m", "property": "point defect", "of": {"defect": "interstitial Y"}, "method": {"name": "HSE06 supercell at one k-point, with the atoms held where r²SCAN left them after a search in PBEsol, and corrected for its size", "program": "VASP 6.6.1, with our DFT code for the band gap and the permittivities, and pydefect 0.10.1 for the correction"}, "notes": ["Charges from +3 to +1 were calculated, in a supercell of 48 atoms whose images lie 9.5 Å apart. There, at one mean-value k-point, away from Γ, VASP relaxed eleven defect structures with PBEsol, and then, with r²SCAN, the best at each charge that the defect held. A relaxation stops, often at its first step in the second functional, once it is predicted to gain under 4 meV more in the first or 8 meV in the second, and that gain is counted. One that runs out of steps may have up to 50 meV left. The size correction (after Kumagai and Oba) uses a static permittivity of 11.6 to 17.1 by axis.", "Each charge's spin was chosen at a k-point that splits degenerate levels, and in PBEsol unless another came close there, so a higher one may be the true one. Only its likeliest places were calculated, so a lower one may have been missed. Only the nearest neighbours are listed, so longer bonds may be left out.", "A shallow level's depth isn't the hybrid's own, since the model takes its mass and permittivity from the study in r²SCAN.", "The remaining notes are on the crystal's structure and ground state.", "r²SCAN puts Cu's and Ag's filled d levels too high, so such a compound's gap is typically 0.6 to 1.1 eV too narrow, and can close."], "caution": "Some of these results are doubtful; see the notes after them.", "values": {"host_band_gap_eV": 1.61, "stable_charges": [3, 2, 1, 0], "further_charges_may_be_stable": true, "transition_levels": [{"charges": "+3/+2", "above_valence_band_eV": 0.95, "below_conduction_band_eV": 0.66}, {"charges": "+2/+1", "above_valence_band_eV": 1.5, "below_conduction_band_eV": 0.11}, {"charges": "+1/0", "above_valence_band_eV": 1.58, "below_conduction_band_eV": 0.02, "kind": "shallow donor"}]}, "structure": {"cell": {"a": 6.448, "b": 4.07, "c": 7.048, "beta": 91.22}, "sites": [["Y", "1a", 0, 0, 0], ["Y", "1f", 0, 0.5, 0.5], ["Cu", "2m", 0.3663, 0, 0.3397], ["Se", "2m", 0.2532, 0, 0.6718], ["Se", "2n", 0.2557, 0.5, 0.1711]], "relaxed_in": "r²SCAN", "starting_structure": "a calculated one from the Alexandria database"}, "ground_state": {"method": "r²SCAN", "program": "our DFT code", "energy_above_hull_meV_per_atom": 7, "magnetic_order": "none"}, "notes_on_the_results": {"notes": ["VASP then ran HSE06 on four of the defect's structures and on the perfect cell, with the atoms held. Those are the states that were stable in r²SCAN or might become so, and the hybrid hasn't tested any other charge. The valence-band top is the perfect cell's highest level, moved by r²SCAN's step from its k-point to the true top, and the gap of 1.6 eV is HSE06's by our DFT code.", "As the Fermi level rises through the gap, the defect's charge goes from +3 to +2, then +1, then 0. (+3/+2) lies 0.95 eV above the valence-band top and 0.66 eV below the conduction-band bottom. (+2/+1) lies 1.50 eV above the valence-band top and 0.11 eV below the conduction-band bottom. (+1/0) is shallow: no supercell had that charge, and a hydrogen-like model with a calculated band mass of 0.39 free-electron masses binds it by roughly 0.024 eV. No negative state was found to be stable in the gap.", "Counting from the valence-band top, the study from r²SCAN's energies, in the same gap, has (+3/+2) at 0.92 eV; (+2/+1) unsettled at 1.55 eV; (+1/0) shallow, about 0.024 eV from the conduction-band bottom by a hydrogen-like model. That study's energy at a charge of +2 isn't plain r²SCAN's, whose self-interaction tends to spread a carrier. The trapped electron's energy is taken from its orbital, as calculated in the same structure without that carrier. Not all of that study's levels are settled.", "At a charge of +3, it has 6 Se at 2.74 to 2.95 Å and 2 Cu at 2.89 to 3.24 Å, and one Cu atom has moved 1.8 Å off its site. At a charge of +2, with one unpaired electron and 64% of the atoms' spin on two Y, it has 6 Se at 2.78 to 2.93 Å and 2 Cu at 2.89 to 3.29 Å, and one Cu atom has moved 1.8 Å off its site. At a charge of +1, it has 6 Se at 2.80 to 2.92 Å, 2 Cu at 2.87 to 3.09 Å and 2 Y at 3.32 to 3.41 Å, and one Cu atom has moved 1.3 Å off its site.", "With self-interaction taken out, the study in r²SCAN traps an electron 0.69 eV from the conduction-band bottom, at a charge of +2. Methods can differ by half an eV or more on such a carrier, even on one structure.", "No run was made at a charge of 0, so a deeper state there isn't ruled out. No run was made at a negative charge, since the search stops where PBEsol shows no level of the defect's own for more electrons, so such a state isn't ruled out.", "Another form of this crystal is 4 meV per atom lower, so this one may be unstable to a distortion that this supercell can't hold."], "on_the_method": {"known_error": "This sort of defect wasn't checked systematically, but donors' levels deeper than 0.1 eV were 0.3 eV from measured ones on average, and anion vacancies' 0.5 eV."}}, "run_times": {"this_property": ["Our DFT code, r²SCAN single point (8 atoms, 48 k-points): 9 s on 4 vCPUs (Intel Xeon).", "Our DFT code, HSE06 single point with band energies (8 atoms, 105 k-points, bands at 3 k-points): 3.4 min on 16 vCPUs (Intel Xeon).", "Our DFT code, r²SCAN single point with band energies (8 atoms, 96 k-points, bands at 4 k-points): 24 s on 4 vCPUs (Intel Xeon).", "Our DFT code, r²SCAN DFPT Γ-point phonons, permittivity and Born charges with their ground state (8 atoms, 128 k-points, 432-point k-mesh for the density and further k-points of its own for the field's response): 4.1 min on 16 vCPUs (Intel Xeon).", "pydefect, finite-size charge corrections, 23 runs: 2 to 6 s each on 4 vCPUs (AMD EPYC), summing to 66 s.", "Its runs, timed or not, include those on the perfect crystal, and the semilocal search for the defect's structures."]}}